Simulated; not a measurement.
{"conductor": "Cu (fcc)", "boundary": "Σ17 (410)[001] symmetric tilt boundary", "disorientation_deg": 28.1, "guest": "O", "series": ["The resistance that guests add to the Σ17 (410)[001] symmetric tilt boundary of Cu (fcc)", "The resistance that O adds to conductors' grain boundaries"], "method": "Landauer transmission at zero bias between two semi-infinite perfect crystals, from plane-wave PAW DFT in our DFT code, in r²SCAN, PBEsol and LAK (the meta-GGA of Lebeda, Aschebrock and Kümmel), all on one structure. The junction's potential comes from a slab of 112 atoms, with about 15 Å or more of each crystal, k-points that span 38 Å or more, a Gaussian smearing of 0.1 eV and no search for lower electronic states. Each crystal's potential comes from a bulk run of its own. The plane waves fade out smoothly around 540 eV in r²SCAN, 510 eV in PBEsol and 570 eV in LAK. The conductance per area, G, is averaged over the electrons' energies at 300 K, with the atoms at rest, and is summed over 564 inequivalent k-points in r²SCAN, which the program refined. With G₁ and G₂ the perfect crystals' ballistic conductances, the specific resistance is 1/G − (1/G₁ + 1/G₂)/2, a formula that takes the arriving electrons' directions to be randomised. 1 fΩ m² is 10⁻¹⁵ Ω m². Those sizes and methods are of the cell with 3.79 guests per nm². The clean boundary has the same cutoffs, in its own repeat.", "structure_found_by": "The clean boundary is flat, ordered and at 0 K. 1,750 trials on interatomic potentials, ranked by the learned potential PET-MAD, proposed its forms. r²SCAN relaxed the best in a periodic bicrystal, whose boundaries are about 12 Å apart, and this is the lowest that ended soundly, or the simplest that ties with it. It was then set between two perfect crystals at r²SCAN's lattice, which were held at the offset of that bicrystal's grains, and r²SCAN relaxed the 18 Å between them again, in a slab with about 7 Å or more of each. At 1.26 guests per nm², a learned potential proposed the guest's sites, r²SCAN relaxed 8 of them, and the lowest sound one was taken. Each denser cell starts from that site in a smaller repeat, with no new search, so it needn't be the lowest form at its coverage, and whether it would form wasn't calculated. Every cell was relaxed as a bicrystal with guests at one of its two boundaries, whose grains could part and slide, and then between perfect crystals as the clean one was. The guests are an ordered array, and not a random one. The dilute guest had no moment over 0.1 μB, so no cell has spin.", "tests": "On 15 ordered grain boundaries in 11 conductors, 25 Å of each crystal in the slab changed the resistance by at most 0.5%. Relaxing a region about 10 Å thicker around each of those boundaries changed its resistance by at most 2%. As a second code, SIESTA with TBtrans repeated 200 of our smaller ordered boundaries in PBEsol, on the same structures and by the same formula. Of those, 95 had a guest, and 183 were drawn at random. It gave no result on 2 more. Our DFT code's whole resistance differed from SIESTA's by a median 1.3%, and by at most 20%. In seven null tests, in which the guest was the host's own atom in a shaken supercell, the resistance came within 1.5% of the clean boundary's, and our margin for a real change is twice that. Without the refined run, what the guests add in the main method moved by a median 0.2% of the clean boundary's resistance, and by at most 3%, in 51 cells of 19 cases. A null test at copper's coherent twin was then 3.6% off, so without that run the margin is 7% at a boundary that reflects under a tenth.", "lab_check": "We found no usable measurement of what a known amount of an impurity adds to a boundary's resistance. On elemental metals' clean boundaries this method missed its lab check, as in earlier studies, since real polycrystals resisted up to several times as much.", "the_dilute_site": {"about": "In r²SCAN, PBEsol and RPBE, on r²SCAN's structures, scaled to each method's lattice, at a fixed length and at 0 K. A negative energy favours the boundary over the guest's lowest site in the bulk. In 20 tests, twice the area moved such an energy by about 0.04 eV on average (3 to 6% of the mean size), and by 0.2 eV at most. The lab check above isn't of these energies.", "sort": "an added atom", "distance_from_the_boundary's_plane_A": 0.23, "segregation_energy_eV": {"r²SCAN": -1.31, "PBEsol": -1.28, "RPBE": -1.1}}, "by_coverage": [{"guests_per_nm2": 1.26, "guests'_spacing_along_their_rows_and_between_those_A": [9.1, 8.7], "doubts": ["Some of these results are doubtful; see the notes after them."], "results": {"r²SCAN": {"specific_resistance_fOhm_m2": 0.267, "conductance_per_fOhm_m2": 0.8711, "perfect_crystal's_ballistic_conductance_per_fOhm_m2": 1.13, "percent_of_channels_reflected": 23.2, "program's_estimate_of_the_k_sum's_error_in_the_conductance_percent": 0.5}, "PBEsol": {"specific_resistance_fOhm_m2": 0.264, "conductance_per_fOhm_m2": 0.8751, "perfect_crystal's_ballistic_conductance_per_fOhm_m2": 1.14, "percent_of_channels_reflected": 23.1, "program's_estimate_of_the_k_sum's_error_in_the_conductance_percent": 0.5}, "LAK": {"specific_resistance_fOhm_m2": 0.271, "conductance_per_fOhm_m2": 0.8665, "perfect_crystal's_ballistic_conductance_per_fOhm_m2": 1.13, "percent_of_channels_reflected": 23.5, "program's_estimate_of_the_k_sum's_error_in_the_conductance_percent": 0.5}}, "clean_boundary's_specific_resistance_fOhm_m2": {"r²SCAN": 0.129, "PBEsol": 0.128, "LAK": 0.133}, "added_resistance_fOhm_m2": {"r²SCAN": 0.138, "PBEsol": 0.136, "LAK": 0.138}, "added_as_percent_of_the_clean": {"r²SCAN": 107, "PBEsol": 107, "LAK": 103}, "agreement": "All 3 methods with a value have it raise the resistance, by 103% to 107%.", "in_r²SCAN": {"guest's_neighbours_within_1.25_times_its_shortest_bonds_A": {"Cu": [1.94, 2.02, 2.07, 2.07, 2.07, 2.18]}, "widening_over_the_clean_boundary_A": 0.09, "grains'_slide_from_the_start_A": 0.04, "largest_change_in_a_distance_under_3.5_A_from_the_start_A": 0.07, "guest's_Bader_charge_e": -1.16}, "notes_on_the_results": {"doubts": ["In r²SCAN and PBEsol and LAK this cell or the clean one lacks the second, refined self-consistent run, so their difference is less sure."]}}, {"guests_per_nm2": 3.79, "guests'_spacing_along_their_rows_and_between_those_A": [3.6, 7.4], "doubts": ["Some of these results are doubtful; see the notes after them."], "results": {"r²SCAN": {"specific_resistance_fOhm_m2": 0.666, "conductance_per_fOhm_m2": 0.6467, "perfect_crystal's_ballistic_conductance_per_fOhm_m2": 1.14, "percent_of_channels_reflected": 43.1, "program's_estimate_of_the_k_sum's_error_in_the_conductance_percent": 0.5}, "PBEsol": {"specific_resistance_fOhm_m2": 0.643, "conductance_per_fOhm_m2": 0.6579, "perfect_crystal's_ballistic_conductance_per_fOhm_m2": 1.14, "percent_of_channels_reflected": 42.3, "program's_estimate_of_the_k_sum's_error_in_the_conductance_percent": 0.5}, "LAK": {"specific_resistance_fOhm_m2": 0.68, "conductance_per_fOhm_m2": 0.6401, "perfect_crystal's_ballistic_conductance_per_fOhm_m2": 1.13, "percent_of_channels_reflected": 43.5, "program's_estimate_of_the_k_sum's_error_in_the_conductance_percent": 0.5}}, "clean_boundary's_specific_resistance_fOhm_m2": {"r²SCAN": 0.129, "PBEsol": 0.128, "LAK": 0.133}, "added_resistance_fOhm_m2": {"r²SCAN": 0.537, "PBEsol": 0.515, "LAK": 0.547}, "added_as_percent_of_the_clean": {"r²SCAN": 416, "PBEsol": 402, "LAK": 411}, "agreement": "All 3 methods with a value have it raise the resistance, by 402% to 416%.", "in_r²SCAN": {"guest's_neighbours_within_1.25_times_its_shortest_bonds_A": {"Cu": [1.93, 2.08, 2.08, 2.08, 2.12, 2.13]}, "widening_over_the_clean_boundary_A": 0.28, "grains'_slide_from_the_start_A": 0.19, "largest_change_in_a_distance_under_3.5_A_from_the_start_A": 0.22, "guest's_Bader_charge_e": -1.13}, "notes_on_the_results": {"doubts": ["In r²SCAN and PBEsol and LAK this cell or the clean one lacks the second, refined self-consistent run, so their difference is less sure."]}}], "the_boundary": {"about": "In r²SCAN, for the clean boundary in the periodic bicrystal. A bond joins atoms within 3.05 Å. An atom is disturbed if its neighbours lie, as a root mean square, over a tenth of the shortest bond from their places in either grain.", "lattice_constants_A": [3.576, 3.576, 3.576], "energy_J_m2": 0.984, "excess_volume_A3_per_A2": 0.25, "repeat's_area_A2": 26.4, "the_boundary's_plane_is": "a mirror", "disturbed_atoms_per_nm2": 26.6, "net_bonds_missing_per_nm2": 11.4, "shortest_distances_A": {"bicrystal": {"Cu–Cu": 2.31}, "bulk": {"Cu–Cu": 2.53}}}, "structure_at_3.79_guests_per_nm2": {"guest's_place_among_the_atoms_between_counted_from_0": 19, "repeat_in_the_plane_A": [[3.5757, 0.0, 0.0], [-1.7878, 7.3714, 0.0]], "lower_crystal": {"fills_the_heights_below_A": 2.946, "vectors_A": [[-3.5757, 0.0, 0.0], [-1.7878, -7.3714, 0.0], [-1.7878, -1.7344, 0.4336]], "atoms_A": [["Cu", 0.003, 4.551, 5.764]]}, "atoms_between_A": [["Cu", 0.003, 0.218, 3.167], ["Cu", 0.003, 5.853, 3.599], ["Cu", 1.791, 4.124, 4.029], ["Cu", 0.003, 2.395, 4.463], ["Cu", 1.791, 0.659, 4.89], ["Cu", 1.791, 6.287, 5.337], ["Cu", 0.004, 4.554, 5.781], ["Cu", 1.791, 2.826, 6.195], ["Cu", 0.004, 1.106, 6.626], ["Cu", 0.004, 6.751, 7.047], ["Cu", 1.791, 4.974, 7.513], ["Cu", 0.004, 3.252, 7.977], ["Cu", 1.791, 1.563, 8.377], ["Cu", 1.791, 7.193, 8.765], ["Cu", 0.004, 5.429, 9.163], ["Cu", 1.791, 3.655, 9.748], ["Cu", 0.004, 1.965, 10.163], ["Cu", 1.791, 0.233, 10.498], ["Cu", 1.791, 5.884, 10.794], ["O", 1.791, 4.232, 11.797], ["Cu", 0.004, 0.507, 12.127], ["Cu", 1.791, 2.189, 12.168], ["Cu", 0.004, 3.921, 12.822], ["Cu", 1.791, 5.702, 13.326], ["Cu", 1.791, 0.062, 13.705], ["Cu", 0.004, 1.815, 14.148], ["Cu", 1.791, 3.49, 14.584], ["Cu", 0.004, 5.231, 15.011], ["Cu", 1.791, 6.981, 15.433], ["Cu", 1.791, 1.338, 15.889], ["Cu", 0.004, 3.074, 16.316], ["Cu", 1.791, 4.808, 16.752], ["Cu", 0.004, 6.535, 17.179], ["Cu", 0.004, 0.896, 17.609], ["Cu", 1.791, 2.635, 18.048], ["Cu", 0.003, 4.367, 18.486], ["Cu", 1.791, 6.102, 18.918], ["Cu", 1.791, 0.463, 19.351], ["Cu", 0.003, 2.195, 19.78], ["Cu", 1.791, 3.928, 20.221], ["Cu", 0.003, 5.661, 20.655], ["Cu", 0.003, 0.024, 21.086]], "upper_crystal": {"fills_the_heights_above_A": 21.304, "vectors_A": [[3.5757, 0.0, 0.0], [1.7878, 7.3714, 0.0], [1.7878, 1.7344, 0.4336]], "atoms_A": [["Cu", 0.003, 4.356, 18.486]]}}, "run_times": ["r²SCAN relaxation between two leads, in our DFT code (73 atoms): 11 s on one H200.", "r²SCAN relaxation of a bicrystal and its third vector, in our DFT code, 2 runs (162 to 163 atoms): 107 to 598 s each on 32 vCPUs (AMD EPYC 9755, Intel Xeon).", "r²SCAN relaxation between two leads, in our DFT code, 2 runs (74 to 220 atoms): 671 to 786 s each on 32 vCPUs (AMD EPYC, Intel Xeon).", "r²SCAN transmission in our DFT code, 3 runs (111 to 334 atoms): 84 to 495 s each on one H100.", "PBEsol transmission in our DFT code, 3 runs (111 to 334 atoms): 78 to 623 s each on one H100.", "LAK transmission in our DFT code, 3 runs (111 to 334 atoms): 75 to 550 s each on one H100.", "r²SCAN relaxation of a bicrystal and its third vector, in our DFT code, 2 runs (54 to 55 atoms): 79 to 252 s each on 16 vCPUs (Intel Xeon)."]}